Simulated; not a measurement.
{"formula": "LiLa(CO3)2", "space_group": "C2/c", "property": "electric field gradients and quadrupole couplings", "method": {"name": "r²SCAN", "program": "dft", "known_error": "In our tests on 74 crystals, 83 quadrupole couplings of various elements lay typically 10% from the measured ones, and within 25% four times in five, though small ones can be far off."}, "notes": ["The gradients are for atoms at rest. Vzz is the tensor's principal value of largest size. A coupling is the size of eQVzz/h, for the isotope's tabulated quadrupole moment Q (Stone, IAEA, INDC(NDS)-0833, 2021). A site's number counts its element's sites in the structure's order.", "The remaining notes are on the crystal's structure and ground state.", "The gap in r²SCAN is typically 20 to 30% too narrow, by our tests."], "caution": "Some of these results are doubtful; see the notes after them.", "values": {"sites": {"Li": {"Vzz_1e21_V_per_m2": -0.121, "asymmetry": 0.11, "isotope": "7Li", "quadrupole_coupling_size_MHz": 0.117, "highest_NQR_line_MHz": 0.059}, "La": {"Vzz_1e21_V_per_m2": -6.33, "asymmetry": 0.67, "Vzz_axis": "at 46° to its shortest bond (to O)", "isotope": "139La", "quadrupole_coupling_size_MHz": 31.5, "highest_NQR_line_MHz": 6.43}, "C": {"Vzz_1e21_V_per_m2": 3.09, "asymmetry": 0.07}, "O1": {"Vzz_1e21_V_per_m2": 12.0, "asymmetry": 0.76, "isotope": "17O", "quadrupole_coupling_size_MHz": 7.45, "highest_NQR_line_MHz": 2.05}, "O2": {"Vzz_1e21_V_per_m2": -12.3, "asymmetry": 1.0, "isotope": "17O", "quadrupole_coupling_size_MHz": 7.59, "highest_NQR_line_MHz": 2.01}, "O3": {"Vzz_1e21_V_per_m2": 11.6, "asymmetry": 0.79, "isotope": "17O", "quadrupole_coupling_size_MHz": 7.19, "highest_NQR_line_MHz": 1.97}}}, "structure": {"cell": {"a": 10.175, "b": 7.874, "c": 6.884, "beta": 124.78}, "sites": [["Li", "4e", 0, 0.2475, 0.25], ["La", "4e", 0, 0.8053, 0.25], ["C", "8f", 0.2321, 0.4425, 0.6273], ["O", "8f", 0.1211, 0.0852, 0.1961], ["O", "8f", 0.1237, 0.3308, 0.5592], ["O", "8f", 0.2029, 0.4147, 0.0211]], "relaxed_in": "r²SCAN", "starting_structure": "a calculated one from the Materials Project"}, "ground_state": {"method": "r²SCAN", "program": "dft", "energy_above_hull_meV_per_atom": 0, "magnetic_order": "none"}, "notes_on_the_results": {"notes": ["Where the asymmetry is near 1, Vzz's sign and axis say little."]}, "run_times": {"this_property": ["r²SCAN single point with electric field gradients (20 atoms, 180 k-points): 8 s on 16 vCPUs (AMD EPYC)."]}}